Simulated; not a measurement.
{"series": "The cleavage of L1₂ Cu3Au", "what_changes": "the plane", "about": "These values are gathered from the members' own records, and the series may have further members that aren't given here. A pair of members is compared in the methods that have both. The methods disagree on it if two put it in opposite orders, each by more than any stated margin, and it's otherwise too close to tell if one is within that margin. Signs are counted likewise. A percentage is null where the mean size is within the margin. Agreement between methods doesn't show that they're right.", "quantities": [{"quantity": "the lowest relaxed work of separation, in J/m²", "methods_and_checks": ["The work of separation is the energy to part the crystal at a cut, per unit area, and so is the sum of the two new faces' energies. The rigid one moves the two sides apart with no atom relaxed, and the traction is its slope with the opening. r²SCAN relaxed a member in VASP 6.6.1 (a patched build), and any other functional is a single point on its structures, strained to its own lattice but for HSE06 and r²SCAN+rVV10. The main method missed its check against published measurements, most of them taken from abstracts or at second hand: Griffith's toughness was off by 64% (1.3 MPa√m) at the median of 12 measured planes of metallic crystals, and too low in 9, as plastic flow adds to the real one, and the order was right in 60% of the pairs whose measurements differ by over 30%. The plane of lowest toughness was one that is seen to cleave most readily in 36 of 47 crystals."], "members": [{"member": "(1 0 0)", "r2SCAN": 3.06, "PBEsol": 3.29, "RPBE": 2.16, "r2SCAN+rVV10": 3.67}, {"member": "(1 1 1)", "r2SCAN": 2.63, "PBEsol": 2.83, "RPBE": 1.814, "r2SCAN+rVV10": 3.23}], "agreement": {"margin": 0.03, "all methods": {"on_each_member's_sign": {"agree": 2, "disagree": 0}, "on_each_pair's_order": {"agree": 1, "disagree": 0}}, "PBEsol against r2SCAN": {"on_each_member's_sign": {"agree": 2, "disagree": 0}, "on_each_pair's_order": {"agree": 1, "disagree": 0}, "mean_difference": 0.215, "mean_absolute_difference_as_percent_of_the_mean_size": 7.6, "mean_absolute_difference_in_changes_between_members_as_percent_of_their_mean_size": 7.0}, "RPBE against r2SCAN": {"on_each_member's_sign": {"agree": 2, "disagree": 0}, "on_each_pair's_order": {"agree": 1, "disagree": 0}, "mean_difference": -0.858, "mean_absolute_difference_as_percent_of_the_mean_size": 30.2, "mean_absolute_difference_in_changes_between_members_as_percent_of_their_mean_size": 19.5}, "r2SCAN+rVV10 against r2SCAN": {"on_each_member's_sign": {"agree": 2, "disagree": 0}, "on_each_pair's_order": {"agree": 1, "disagree": 0}, "mean_difference": 0.605, "mean_absolute_difference_as_percent_of_the_mean_size": 21.3, "mean_absolute_difference_in_changes_between_members_as_percent_of_their_mean_size": 2.3}}}, {"quantity": "the rigid work of separation, in J/m²", "methods_and_checks": ["The work of separation is the energy to part the crystal at a cut, per unit area, and so is the sum of the two new faces' energies. The rigid one moves the two sides apart with no atom relaxed, and the traction is its slope with the opening. r²SCAN relaxed a member in VASP 6.6.1 (a patched build), and any other functional is a single point on its structures, strained to its own lattice but for HSE06 and r²SCAN+rVV10. The main method missed its check against published measurements, most of them taken from abstracts or at second hand: Griffith's toughness was off by 64% (1.3 MPa√m) at the median of 12 measured planes of metallic crystals, and too low in 9, as plastic flow adds to the real one, and the order was right in 60% of the pairs whose measurements differ by over 30%. The plane of lowest toughness was one that is seen to cleave most readily in 36 of 47 crystals."], "members": [{"member": "(1 0 0)", "r2SCAN": 3.11, "PBEsol": 3.33, "RPBE": 2.2, "r2SCAN+rVV10": 3.73}, {"member": "(1 1 1)", "r2SCAN": 2.67, "PBEsol": 2.87, "RPBE": 1.849, "r2SCAN+rVV10": 3.28}], "agreement": {"margin": 0.03, "all methods": {"on_each_member's_sign": {"agree": 2, "disagree": 0}, "on_each_pair's_order": {"agree": 1, "disagree": 0}}, "PBEsol against r2SCAN": {"on_each_member's_sign": {"agree": 2, "disagree": 0}, "on_each_pair's_order": {"agree": 1, "disagree": 0}, "mean_difference": 0.21, "mean_absolute_difference_as_percent_of_the_mean_size": 7.3, "mean_absolute_difference_in_changes_between_members_as_percent_of_their_mean_size": 4.5}, "RPBE against r2SCAN": {"on_each_member's_sign": {"agree": 2, "disagree": 0}, "on_each_pair's_order": {"agree": 1, "disagree": 0}, "mean_difference": -0.865, "mean_absolute_difference_as_percent_of_the_mean_size": 29.9, "mean_absolute_difference_in_changes_between_members_as_percent_of_their_mean_size": 20.2}, "r2SCAN+rVV10 against r2SCAN": {"on_each_member's_sign": {"agree": 2, "disagree": 0}, "on_each_pair's_order": {"agree": 1, "disagree": 0}, "mean_difference": 0.615, "mean_absolute_difference_as_percent_of_the_mean_size": 21.3, "mean_absolute_difference_in_changes_between_members_as_percent_of_their_mean_size": 2.3}}}, {"quantity": "the peak of the rigid traction, in GPa", "methods_and_checks": ["The work of separation is the energy to part the crystal at a cut, per unit area, and so is the sum of the two new faces' energies. The rigid one moves the two sides apart with no atom relaxed, and the traction is its slope with the opening. r²SCAN relaxed a member in VASP 6.6.1 (a patched build), and any other functional is a single point on its structures, strained to its own lattice but for HSE06 and r²SCAN+rVV10. The main method missed its check against published measurements, most of them taken from abstracts or at second hand: Griffith's toughness was off by 64% (1.3 MPa√m) at the median of 12 measured planes of metallic crystals, and too low in 9, as plastic flow adds to the real one, and the order was right in 60% of the pairs whose measurements differ by over 30%. The plane of lowest toughness was one that is seen to cleave most readily in 36 of 47 crystals."], "members": [{"member": "(1 0 0)", "r2SCAN": 21.1, "PBEsol": 23.1, "RPBE": 16.4, "r2SCAN+rVV10": 23.0}, {"member": "(1 1 1)", "r2SCAN": 19.2, "PBEsol": 21.3, "RPBE": 15.0, "r2SCAN+rVV10": 21.3}], "agreement": {"margin": 0.3, "all methods": {"on_each_member's_sign": {"agree": 2, "disagree": 0}, "on_each_pair's_order": {"agree": 1, "disagree": 0}}, "PBEsol against r2SCAN": {"on_each_member's_sign": {"agree": 2, "disagree": 0}, "on_each_pair's_order": {"agree": 1, "disagree": 0}, "mean_difference": 2.05, "mean_absolute_difference_as_percent_of_the_mean_size": 10.2, "mean_absolute_difference_in_changes_between_members_as_percent_of_their_mean_size": 5.3}, "RPBE against r2SCAN": {"on_each_member's_sign": {"agree": 2, "disagree": 0}, "on_each_pair's_order": {"agree": 1, "disagree": 0}, "mean_difference": -4.45, "mean_absolute_difference_as_percent_of_the_mean_size": 22.1, "mean_absolute_difference_in_changes_between_members_as_percent_of_their_mean_size": 26.3}, "r2SCAN+rVV10 against r2SCAN": {"on_each_member's_sign": {"agree": 2, "disagree": 0}, "on_each_pair's_order": {"agree": 1, "disagree": 0}, "mean_difference": 2.0, "mean_absolute_difference_as_percent_of_the_mean_size": 9.9, "mean_absolute_difference_in_changes_between_members_as_percent_of_their_mean_size": 10.5}}}, {"quantity": "Griffith's toughness at its least, in MPa√m", "methods_and_checks": ["The work of separation is the energy to part the crystal at a cut, per unit area, and so is the sum of the two new faces' energies. The rigid one moves the two sides apart with no atom relaxed, and the traction is its slope with the opening. r²SCAN relaxed a member in VASP 6.6.1 (a patched build), and any other functional is a single point on its structures, strained to its own lattice but for HSE06 and r²SCAN+rVV10. The main method missed its check against published measurements, most of them taken from abstracts or at second hand: Griffith's toughness was off by 64% (1.3 MPa√m) at the median of 12 measured planes of metallic crystals, and too low in 9, as plastic flow adds to the real one, and the order was right in 60% of the pairs whose measurements differ by over 30%. The plane of lowest toughness was one that is seen to cleave most readily in 36 of 47 crystals."], "members": [{"member": "(1 0 0)", "r2SCAN": 0.69}, {"member": "(1 1 1)", "r2SCAN": 0.67}]}]}